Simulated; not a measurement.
{"formula": "BaLa2Ni", "space_group": "R3m", "property": "magnetic ground state among collinear orders", "method": {"name": "r²SCAN", "program": "dft", "known_error": "On metals with no moment on V to Ni or in an f shell in our tests, it told rightly whether a magnet has a net moment or is an antiferromagnet in 4 of 7, gave moments to 7 of 18 that have no magnetic order, and made weak magnets' moments several times too large. Its competing phases and elements may have used any of our builds. Put on one zero, their energies agreed within 0.13 meV per atom in nine of ten, but about one magnetic run in fifty ended in another state."}, "notes": ["The moments are spins alone, and a site's is that within a sphere whose radius is about 0.4 of its atom's shortest bond."], "caution": "Some of these results are doubtful; see the notes after them.", "structure": {"cell": {"a": 4.237, "c": 29.921}, "sites": [["Ba", "3a", 0, 0, 0], ["La", "3a", 0, 0, 0.2177], ["La", "3a", 0, 0, 0.4532], ["Ni", "3a", 0, 0, 0.8364]], "relaxed_in": "r²SCAN", "starting_structure": "a calculated one from the Alexandria database"}, "values": {"magnetic_order": "ferromagnetic", "kind_of_order_is_decided_in_this_method": false, "net_moment_μB_per_formula_unit": 0.19, "magnetisation_T": 0.014, "site_moments_μB": {"Ba": -0.04}, "spin_polarisation_at_fermi_level_percent": -17, "list_of_orders": [{"order": "parallel spins", "energy_meV_per_magnetic_atom": 0}, {"order": "no moments", "energy_meV_per_magnetic_atom": 19.0}]}, "ground_state": {"method": "r²SCAN", "program": "dft", "energy_above_hull_meV_per_atom": 79}, "notes_on_the_results": {"notes": ["By their coarse meshes of k-points, the list's energies can be several meV off.", "The polarisation is averaged over about 0.1 eV, and is negative since it favours the minority spin.", "In a separate calculation of its elastic constants at 0 K, a strain lowered the structure's energy, so it came out mechanically unstable. These values are for it undistorted.", "The magnetic order is undecided, since a rougher run with opposed spins, which are slight within the atomic spheres, ended near or below parallel spins and wasn't followed up. The values are for the lowest of the other states. DFT often gives a metal weak moments that the real one lacks, so this one's may not be real.", "No state is clearly lower than this one, of those found from seven collinear starts. The list's distances and energies, per La or Ni atom, are from rougher runs with fewer k-points, on the structure relaxed from parallel spins. With the two compared states relaxed and with the full k-points, the best other state lies 18.4 meV per La or Ni atom higher. One rougher run, whose opposed spins are slight within the atomic spheres, ended 0.4 meV per La or Ni atom above parallel spins, and isn't counted among the other states. So parallel spins may lead by less or not at all."]}}